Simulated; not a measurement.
{"formula": "Na3TmI6", "space_group": "C2", "property": "electric field gradients and quadrupole couplings", "method": {"name": "r²SCAN+rVV10", "program": "our DFT code", "known_error": "In our tests on 74 crystals, 83 quadrupole couplings of various elements lay typically 10% from the measured ones, and within 25% four times in five, though small ones can be far off."}, "notes": ["The gradients are for atoms at rest. Vzz is the tensor's principal value of largest size. A coupling is the size of eQVzz/h, for the isotope's tabulated quadrupole moment Q (Stone, IAEA, INDC(NDS)-0833, 2021). A site's number counts its element's sites in the structure's order.", "Spin–orbit coupling is left out, which can move the gradients at and beside I. In our tests it moved some heavy elements' by next to nothing, and Bi's in Bi₂Se₃ by over half.", "Any hyperfine field from the 4f moments of Tm is left out.", "The remaining notes are on the crystal's structure and ground state.", "Tm is calculated as trivalent, with its 4f electrons held in the core, so their moment and levels are left out. Its PAW file is pslibrary's, regenerated with an added f projector that was set by agreement with VASP.", "Tm's empty 4f level may really lie below the conduction band, and narrow the gap.", "The gap in r²SCAN+rVV10 is usually too narrow, unless a real 4f level lies inside it.", "With spin–orbit coupling a gap in r²SCAN+rVV10 is usually too narrow, so it needn't be nearer the real one than the gap without.", "The ground state's values with spin–orbit coupling are our DFT code's without it, plus the changes that VASP finds in r²SCAN, since our DFT code can't add it with our PAW files that hold 4f electrons in the core."], "caution": "Some of these results are doubtful; see the notes after them.", "values": {"sites": {"Na1": {"Vzz_1e21_V_per_m2": 0.053, "asymmetry": 0.18, "isotope": "23Na", "quadrupole_coupling_size_MHz": 0.133, "highest_NQR_line_MHz": 0.067}, "Na2": {"Vzz_1e21_V_per_m2": 0.2, "asymmetry": 0.38, "isotope": "23Na", "quadrupole_coupling_size_MHz": 0.508, "highest_NQR_line_MHz": 0.26}, "Na3": {"Vzz_1e21_V_per_m2": -0.22, "asymmetry": 0.37, "isotope": "23Na", "quadrupole_coupling_size_MHz": 0.542, "highest_NQR_line_MHz": 0.277}, "Tm": {"Vzz_1e21_V_per_m2": null}, "I1": {"Vzz_1e21_V_per_m2": 10.5, "asymmetry": 0.82, "Vzz_axis": "towards a neighbouring Tm", "isotope": "127I", "quadrupole_coupling_size_MHz": 175, "highest_NQR_line_MHz": 47.6}, "I2": {"Vzz_1e21_V_per_m2": 10.1, "asymmetry": 0.85, "Vzz_axis": "towards a neighbouring Tm", "isotope": "127I", "quadrupole_coupling_size_MHz": 169, "highest_NQR_line_MHz": 45.7}, "I3": {"Vzz_1e21_V_per_m2": 17.2, "asymmetry": 0.03, "Vzz_axis": "along its bonds to Na and Tm", "isotope": "127I", "quadrupole_coupling_size_MHz": 287, "highest_NQR_line_MHz": 86.0}}}, "structure": {"cell": {"a": 7.726, "b": 13.296, "c": 7.668, "beta": 110.12}, "sites": [["Na", "2a", 0, 0, 0], ["Na", "2a", 0, 0.3353, 0], ["Na", "2b", 0, 0.8394, 0.5], ["Tm", "2a", 0, 0.6672, 0], ["I", "4c", 0.242, 0.8249, 0.2457], ["I", "4c", 0.2341, 0.6673, 0.7596], ["I", "4c", 0.2413, 0.5098, 0.2455]], "relaxed_in": "r²SCAN+rVV10", "starting_structure": "a guess, made by putting other elements into another crystal's structure, and relaxing or resizing it with learned potentials"}, "ground_state": {"method": "r²SCAN+rVV10", "program": "our DFT code", "energy_above_hull_meV_per_atom": 11, "magnetic_order_without_4f_moments": "none"}, "notes_on_the_results": {"notes": ["In 10²¹ V/m², Vzz comes out as −2.02 (asymmetry 0.70) at Tm. That isn't given as a value, since the 4f electrons are frozen as a round shell, which leaves out their own gradient.", "By Löwdin's projections, I1's p orbital along the axis of Vzz holds 1.77 electrons, and the two across it 1.87 each on average; I2's p orbital along the axis of Vzz holds 1.77 electrons, and the two across it 1.87 each on average; I3's p orbital along the axis of Vzz holds 1.76 electrons, and the two across it 1.88 each on average. These counts move charge from anions to cations, so they compare only between sites with like neighbours, and to about 0.03 electron. In our tests an imbalance of under 0.2 electron followed the gradient poorly.", "Where the asymmetry is near 1, Vzz's sign and axis say little.", "The remaining notes are on the crystal's structure and ground state.", "The ground state's band edges weren't searched for again with spin–orbit coupling, so its gap with that may be too wide."]}, "run_times": {"this_property": ["Our DFT code, r²SCAN+rVV10 single point with electric field gradients (10 atoms, 5×5×5 k-mesh): 22 s on 16 vCPUs (Intel Xeon).", "Our DFT code, r²SCAN+rVV10 single point (10 atoms, 5×5×5 k-mesh): 32 s on 16 vCPUs (Intel Xeon).", "Together these used 14 vCPU-minutes."]}}